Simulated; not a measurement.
{"formula": "Ag3HgF7", "space_group": "Cm", "property": "refractive index and optical absorption", "method": {"name": "r²SCAN by independent particles, moved to HSE06's gap, without excitons, local fields, phonons or spin–orbit coupling", "program": "dft", "known_error": "Our tests don't cover a spectrum that fails its checks."}, "notes": ["Coordinates of k are in the reciprocal axes of the conventional cell.", "The remaining notes are on the crystal's structure and ground state.", "r²SCAN can choose the wrong magnetic order, or give one to a crystal that really has none."], "caution": "Some of these results are doubtful; see the notes after them.", "structure": {"cell": {"a": 8.324, "b": 7.543, "c": 6.554, "beta": 125.65}, "sites": [["Ag", "2a", 0, 0, 0], ["Ag", "4b", 0.013, 0.234, 0.51], ["Hg", "2a", 0.523, 0, -0.0046], ["F", "2a", 0.2227, 0, 0.8451], ["F", "2a", 0.5911, 0, 0.6684], ["F", "2a", 0.837, 0, 0.249], ["F", "4b", 0.1082, 0.214, 0.2563], ["F", "4b", 0.4056, 0.2884, 0.7454]], "relaxed_in": "r²SCAN", "starting_structure": "a calculated one from the Alexandria database"}, "values": {"refractive_index_at_589_nm": null, "onset_of_direct_absorption_at_1_per_μm_eV": null}, "ground_state": {"method": "r²SCAN", "program": "dft", "energy_above_hull_meV_per_atom": 45, "magnetic_order": "ferrimagnetic"}, "notes_on_the_results": {"notes": ["The unshifted direct gap is under 0.15 eV. The dipoles grow as one over that gap, and a shift doesn't shrink them, so the absorption near the edge can be far too high. So none of the figures in these notes is given as a value.", "Optical spectrum by independent particles, in the DFT code with r²SCAN, without excitons, local fields, phonons or spin–orbit coupling. Every transition is moved up by 0.42 eV, which makes the least direct gap 0.51 eV, as in HSE06. The band gap in HSE06 is 0.48 eV, and without phonons nothing is absorbed between the two.", "The transition across r²SCAN's least direct gap, at a point near k = (0.01, 0.41, −0.5), is weak: its Kane energy 2|p|²/m is 0.15 eV, as a mean over polarisations. No transition at that point up to 3.0 eV higher has a mean Kane energy of 1 eV. But absorption is strong just above that gap, from transitions at other k-points, so this one doesn't describe the edge, which is given no Kane energy.", "Averaged over polarisations, absorption reaches 1 per μm (10⁴ cm⁻¹) at 0.51 eV, which is 0.03 eV above the band gap of 0.48 eV, and 10 per μm at 0.54 eV. At 589 nm (2.10 eV) it is 11 per μm.", "The polarisations' onsets lie close together: their spread, from where one reaches 1 per μm to where all do, is 0.06 eV.", "Up to 8 eV, the mean ε₂, smoothed by 0.1 eV, has peaks of 21 at 0.7 eV, 4.0 at 1.5 eV, 1.8 at 4.3 eV and 1.8 at 5.0 eV.", "With the ions held, the mean permittivity is 11.99 in the static limit, for a long-wave index of 3.46 and a birefringence of 2.943. At 589 nm the mean refractive index is 1.51 (1.19 along b, 1.55 at 7° from c and 1.82 nearly perpendicular to the bc plane), with a birefringence of 0.636. That photon's energy lies above the direct gap, so the index there is the real part of a complex one, and can change fast with the wavelength. The mean index rises by 0.1287 from 656 to 486 nm, for an Abbe number of 4.0, which doesn't count, since the crystal absorbs at or near those wavelengths.", "Sunlight (AM1.5G) offers 66.8 mA/cm² above the band gap of 0.48 eV, of which a film 500 nm thick on a mirror, with no reflection at its front, absorbs 66.4. With only the radiative loss of a perfect absorber with that gap, the film's efficiency would be 13.8%.", "The shift exceeds the gap that it corrects, so the strength of the absorption near the edge is uncertain. In a magnet one shift for all transitions is crude, and those within an ion's own shell, which colour many such crystals, are missing. If p, d or f levels of Hg form a band edge, spin–orbit coupling mixes them, which can brighten a weak or forbidden transition, though not one that parity forbids.", "The remaining notes are on the crystal's structure and ground state.", "The crystal's relaxation moved far from the starting structure.", "Against the structure on which the magnetic orders were first compared, the lowest one's relaxation shifts atoms by up to 0.07 Å.", "Without a U, the gap in r²SCAN of a compound with moments on an open d shell can be several times too narrow."]}, "run_times": {"this_property": ["HSE06 single point with band energies, 4 runs (11 atoms, 45 k-points, spin-polarised): from 65 s (bands at 14 k-points) to 88 s (bands at 10 k-points) on 16 vCPUs (Intel Xeon), summing to 5.1 min.", "PBEsol+U single point, 2 runs (11 atoms, 16 k-points, spin-polarised): 9 to 11 s each on 4 vCPUs (Intel Xeon).", "PBEsol+U search for the lowest filling of the orbitals (11 atoms, 16 k-points, spin-polarised, light settings): 12 s on 4 vCPUs (Intel Xeon).", "r²SCAN single point with independent-particle optics (11 atoms, 576 k-points, 99 bands, k·p interpolation between the k-points, spin-polarised): 2.1 min on 16 vCPUs (Intel Xeon).", "r²SCAN single point with independent-particle optics (11 atoms, 576 k-points, 1 k-point for the optics, 14 empty bands, spin-polarised): 43 s on 16 vCPUs (AMD EPYC).", "Together these used 2.1 vCPU-hours."]}}